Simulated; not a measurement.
{"formula": "Ni2Se", "space_group": "Cmcm", "property": "magnetic moments under pressure", "method": {"name": "r²SCAN+rVV10, from cells of slightly less and more volume with the shape and atoms relaxed, at 0 K", "program": "dft", "known_error": "In our tests of r²SCAN on three strongly magnetic metals, the net moment's fall with pressure was within 12% of the measured one in two of them, but three times too small in YFe₂, and in 29 crystals whose d ln m/d ln V was 1 or more, another meta-GGA found no magnetic order in half, and typically differed by a factor of two in the rest."}, "notes": ["Its molecules, chains or layers are only weakly bound to one another, so the modulus, and any slope per GPa, is rough.", "The remaining notes are on the crystal's structure and ground state.", "r²SCAN+rVV10 can give a metal moments that are too large, or that the real one lacks, and can choose the wrong order."], "caution": "The crystal's structure or ground state is in some doubt; see the notes after the results.", "values": {"log_moment_slope_with_log_volume": 1.05, "hydrostatic_bulk_modulus_GPa": 45.1}, "structure": {"cell": {"a": 3.545, "b": 14.525, "c": 3.575}, "sites": [["Ni", "4c", 0, 0.0591, 0.25], ["Ni", "4c", 0, 0.4403, 0.25], ["Se", "4c", 0, 0.8396, 0.25]], "relaxed_in": "r²SCAN+rVV10", "starting_structure": "a calculated one from the Alexandria database"}, "ground_state": {"method": "r²SCAN+rVV10", "program": "dft", "energy_above_hull_meV_per_atom": 64, "magnetic_order": "antiferromagnetic", "kind_of_order_is_decided_in_this_method": false}, "notes_on_the_results": {"notes": ["With 2% less and more volume (steps of 0.02 in ln V), and the shape and atoms relaxed, in the same magnetic order, the pressure changes by +1.01 and −0.80 GPa, which is a bulk modulus of 45.1 GPa. Each 1% of volume changes a by 0.16%, b by 0.69% and c by 0.15%.", "The integral of the spin density's size, which is 0.36 μB per atom, changes by −2.11% when squeezed and by +2.10% when stretched, so d ln m/d ln V is 1.05.", "The remaining notes are on the crystal's structure and ground state.", "The magnetic order is undecided, since the lowest states are too close to rank with confidence."]}, "run_times": {"this_property": ["r²SCAN+rVV10 relaxation in a fixed cell, 8 runs (12 atoms, 504 k-points, spin-polarised): from 25 s (1 step) to 49 s (4 steps) on 16 vCPUs (AMD EPYC), summing to 4.8 min."]}}